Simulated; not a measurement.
{"formula": "Pb3BiV3O12", "space_group": "Cc", "property": "the gap in a hybrid made for molecules, with unscreened exchange at long range", "method": {"name": "a long-range corrected hybrid, starting from the crystal as relaxed in r²SCAN", "program": "dft", "settings": {"hybrid": "LC-wPBE"}, "run_in": "LC-ωPBE", "as_run": ["The DFT code calculated the crystal as relaxed in r²SCAN, with no atom moved, in LC-ωPBE, which has no exact exchange at short range and 100% at long range, on PBE."], "in_general": "CAM-B3LYP (Yanai et al., 2004) and LC-ωPBE (Vydrov and Scuseria, 2006) lack a crystal's screening. Spin–orbit coupling and zero-point motion are left out. Allowing for those, in our tests CAM-B3LYP's gaps were 1 to 3 eV too wide in semiconductors and main-group oxides, and LC-ωPBE's 4 to 5, reaching 5 and 7 with partly filled d shells. CAM-B3LYP was within about 1 eV in alkali halides and alkaline-earth fluorides. The DFT code gives the levels and the moments. Our own scripts find the band edges, taking levels between the k-mesh's points from a like hybrid of shorter range.", "caveats": ["Spin–orbit coupling, which is left out, may narrow this gap. In our tests on 266 insulators with bismuth, pooled over methods from PBE and r²SCAN to hybrids and G₀W₀, it took 0.45 eV off the gap in the median, and up to 1.7.", "The real crystal is cubic, with Pb and Bi mixed on one site. This is an ordered model of it."]}, "notes": ["The DFT code calculated the crystal as relaxed in r²SCAN, with no atom moved, in LC-ωPBE, which has no exact exchange at short range and 100% at long range, on PBE."], "values": {"band_gap_by_LC-ωPBE_in_eV": 8.7}, "structure": {"cell": {"a": 10.793, "b": 15.259, "c": 9.339, "beta": 125.29}, "sites": [["Pb", "4a", 0, -0.0011, 0], ["Pb", "4a", 0.0828, 0.4217, 0.3463], ["Pb", "4a", 0.0958, 0.2506, 0.6848], ["Bi", "4a", 0.3375, 0.1646, 0.3456], ["V", "4a", 0.2526, 0.3719, 0.0987], ["V", "4a", 0.3135, 0.0628, 0.9693], ["V", "4a", 0.4429, 0.3104, 0.7148], ["O", "4a", 0.0514, 0.1165, 0.1912], ["O", "4a", 0.068, 0.3469, 0.9228], ["O", "4a", 0.1491, 0.0799, 0.7709], ["O", "4a", 0.2529, 0.3288, 0.5703], ["O", "4a", 0.2594, 0.4041, 0.2769], ["O", "4a", 0.2826, 0.0776, 0.1304], ["O", "4a", 0.3141, 0.4564, 0.037], ["O", "4a", 0.3626, 0.2798, 0.1536], ["O", "4a", 0.3806, 0.0427, 0.4876], ["O", "4a", 0.4449, 0.1335, 0.9941], ["O", "4a", 0.4794, 0.2067, 0.6742], ["O", "4a", 0.4879, 0.3211, 0.9214]], "relaxed_in": "r²SCAN", "starting_structure": "a calculated one from the Materials Project"}, "notes_on_the_results": {"notes": ["Band gap (LC-ωPBE): 8.70 eV, indirect, from the zone-boundary point k = (1, 0, −0.5) to a point near k = (0, 0.5, 0). The least direct gap is 8.86 eV, at a point near k = (0.03, 1, −0.43). Spin–orbit coupling, which is left out, may narrow this gap. In our tests on 266 insulators with bismuth, pooled over methods from PBE and r²SCAN to hybrids and G₀W₀, it took 0.45 eV off the gap in the median, and up to 1.7. r²SCAN's own gap is 2.87 eV, and its least direct gap is 2.97 eV. Here k is in the reciprocal axes of the conventional cell."]}, "run_times": {"this_calculation": ["LC-ωPBE single point (38 atoms, 3×3×3 k-mesh): 4.0 min on 32 vCPUs (AMD EPYC).", "The DFT code, double-range-separated hybrid single point with band energies (38 atoms, 3×3×3 k-mesh, bands at 7 k-points): 6.9 min on 32 vCPUs (AMD EPYC).", "Together these used 5.8 vCPU-hours."]}}